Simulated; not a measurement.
{"material": "amorphous Ta₆₅Al₁₉Si₁₆ oxide", "family": "optical oxide films and glasses", "design": {"base": "Ta", "second": "Si", "second_percent": 16, "third": "Al", "third_percent": 19, "fourth": null, "fourth_percent": 0}, "nominal_atomic_percent": {"Al": 5.88, "O": 69.04, "Si": 4.95, "Ta": 20.12}, "method": "One cell of this glass, which learned potentials quenched from the melt and DFT then relaxed. One cell's values scatter about the glass's. Springs kept the hot anions from pairing. So fast a quench leaves more disorder than a real glass has, and the composition may really crystallise or unmix. VASP then calculated the cells in r²SCAN+rVV10 at one k-point, without spin. A cell counts as relaxed if no force is over 0.15 eV/Å. A learned potential proposes how the ions follow a strain or a field, and directions in which it slides are pinned. That can leave one cell's modulus a fifth too high. The moduli are Voigt's averages, an upper bound. Neighbours are counted within 1.32 times the cation's usual distance to its three nearest anions, and their means are over the cations. The mean bond length averages each kind of bond's median. The formation energy is from the elements' crystals and molecules, whose runs had their own cutoff and k-meshes, with no correction. The electrons' responses are plain r²SCAN's. The spectrum is of independent electrons on a finer mesh, with the empty bands raised by HSE06's shift. Tauc's line is fitted where α is 30,000 to 200,000 per cm, and no gap is given where it ends well below the cells' lowest transitions. The index is at 633 nm, from ε∞ in a finite field, with that spectrum's dispersion.", "check_against_measurements": {"summary": "Against measurements on dense films and bulk glasses of oxides and oxynitrides, this method's mean error, and its root-mean-square error in a change, were: density 1% low and 5% (45 cases); Young's modulus 18% low and 21% (29 cases); index 1% high and 3% (34 cases); dielectric constant κ 3% low and 37% (76 cases); Tauc gap 13% low and 23% (31 cases, and 1 with no value). Over amorphous materials of all sorts, they were 1% high and 2% for 50 bond lengths, and 1% high and 13% for 53 coordination numbers. No formation energy or thermal conductivity was compared.", "properties": {"density": {"bar": "met", "least_change_taken_as_resolved": "12%"}, "Young's modulus": {"bar": "missed, with an error in a change of 21% (23% among films), against a bar of 11% and 64% for predicting no change", "least_change_taken_as_resolved": "26%"}, "refractive index": {"bar": "missed, with an error in a change of 4.1% among films, against a bar of 3.5% and 19% for predicting no change", "least_change_taken_as_resolved": "7%"}, "dielectric constant κ": {"bar": "missed, with an error in a change of 37% (45% among films), against a bar of 15% and 90% for predicting no change", "least_change_taken_as_resolved": "57%"}, "Tauc gap": {"bar": "missed, with an error in a change of 23%, against a bar of 9% and 39% for predicting no change", "least_change_taken_as_resolved": "26%"}, "mean bond length": {"bar": "missed, with an error in a change of 2.7% among films, against a bar of 2% and 22% for predicting no change", "least_change_taken_as_resolved": "4%"}, "mean coordination number": {"bar": "missed, with an error in a change of 13% (15% among films), against a bar of 10% and 69% for predicting no change", "least_change_taken_as_resolved": "17%"}}}, "atoms_in_the_cell": {"Al": 6, "O": 69, "Si": 5, "Ta": 20}, "density_g_per_cm3": 5.879, "youngs_modulus_gpa": 85.684, "mean_coordination": 4.935, "mean_bond_length_angstrom": 1.87, "formation_energy_ev_per_atom": -3.024, "static_dielectric_constant": 10.608, "refractive_index": 1.881, "tauc_gap_ev": 4.995, "bulk_modulus_gpa": 68.226, "shear_modulus_gpa": 33.193, "electronic_dielectric_constant": 3.423, "hse06_gap_between_levels_at_gamma_ev": 4.974, "failures": [], "structure_from_the_learned_potential": {"cubic_cell_side_angstrom": 11.333, "positions_angstrom": {"Al": [[0.697, 9.475, 8.974], [5.498, 10.965, 0.506], [6.075, 6.029, 2.307], [2.191, 7.345, 4.787], [9.108, 3.313, 2.583], [2.008, 0.692, 0.943]], "O": [[5.332, 0.706, 10.478], [2.265, 11.067, 7.052], [0.436, 2.311, 4.647], [2.44, 6.646, 9.845], [5.902, 5.704, 6.62], [6.765, 7.684, 2.052], [0.831, 5.182, 8.79], [10.006, 5.626, 10.228], [0.85, 6.197, 0.814], [6.772, 7.643, 4.954], [2.998, 1.225, 4.983], [2.324, 8.944, 5.359], [6.968, 10.524, 4.97], [7.825, 4.083, 9.738], [8.426, 9.334, 3.03], [0.567, 10.875, 5.12], [3.473, 6.285, 5.281], [8.498, 10.068, 9.482], [2.509, 3.298, 9.692], [6.708, 5.096, 3.608], [3.04, 7.663, 0.708], [2.32, 7.625, 3.02], [2.374, 9.266, 9.574], [5.942, 2.713, 1.301], [10.076, 3.63, 8.507], [4.874, 9.197, 3.265], [0.005, 8.11, 9.88], [4.02, 2.711, 3.114], [9.613, 8.78, 0.878], [6.792, 10.77, 7.544], [11.062, 10.87, 9.283], [10.202, 1.926, 2.353], [8.211, 4.592, 5.827], [9.871, 4.795, 3.178], [4.551, 9.442, 0.401], [3.99, 1.701, 8.041], [9.22, 1.053, 10.359], [9.226, 6.901, 5.348], [4.883, 6.543, 10.135], [5.098, 9.052, 9.133], [2.479, 0.549, 10.409], [7.858, 2.638, 3.549], [10.611, 7.847, 3.035], [1.575, 1.447, 2.594], [7.285, 8.019, 10.355], [7.112, 10.332, 0.704], [7.439, 8.083, 7.43], [10.756, 10.537, 2.685], [4.36, 6.082, 2.389], [3.715, 4.947, 8.02], [2.657, 3.538, 5.847], [5.045, 0.383, 2.008], [1.021, 2.185, 7.611], [9.383, 0.562, 4.9], [2.392, 10.433, 1.708], [5.18, 3.517, 5.385], [0.281, 0.606, 0.495], [7.168, 2.0, 6.087], [3.122, 4.834, 0.389], [5.132, 3.596, 10.266], [0.011, 3.083, 10.829], [3.426, 1.946, 0.746], [0.539, 9.156, 7.268], [1.966, 4.498, 3.06], [0.721, 6.358, 4.939], [6.72, 5.372, 0.786], [9.173, 0.533, 7.688], [8.589, 5.88, 8.028], [8.629, 3.209, 0.847]], "Si": [[4.641, 1.934, 1.867], [9.124, 4.815, 9.106], [9.945, 9.205, 2.435], [9.538, 11.273, 9.164], [1.408, 9.948, 6.192]], "Ta": [[10.984, 0.708, 3.968], [3.803, 1.718, 10.008], [6.926, 9.285, 8.686], [10.424, 6.333, 4.11], [2.236, 2.686, 3.879], [0.597, 3.382, 9.0], [0.441, 6.422, 10.325], [2.626, 1.556, 6.775], [10.295, 1.814, 0.363], [3.804, 5.055, 9.926], [6.879, 3.758, 0.019], [6.701, 9.064, 3.871], [2.566, 5.831, 1.853], [6.982, 3.663, 4.812], [7.922, 0.393, 6.244], [3.407, 8.987, 2.066], [4.109, 4.847, 6.208], [7.734, 8.625, 0.658], [7.627, 6.381, 6.468], [3.724, 8.235, 10.241]]}}, "structure_relaxed_by_dft": {"cubic_cell_side_angstrom": 11.239, "positions_angstrom": {"Al": [[0.64, 9.334, 8.879], [5.411, 10.754, 0.526], [5.888, 6.149, 2.165], [2.036, 7.091, 4.795], [9.098, 3.37, 2.551], [1.985, 0.617, 0.99]], "O": [[5.255, 0.611, 10.41], [2.365, 10.806, 7.014], [0.442, 2.341, 4.646], [2.358, 6.415, 9.753], [6.132, 5.404, 6.216], [6.795, 7.685, 2.011], [0.714, 5.104, 8.548], [9.842, 5.456, 10.091], [0.765, 5.892, 0.735], [6.826, 7.68, 4.843], [3.016, 1.156, 4.916], [2.232, 8.709, 5.329], [6.896, 10.609, 4.964], [7.664, 3.918, 9.579], [8.343, 9.464, 2.94], [0.64, 10.838, 5.124], [3.434, 6.131, 5.22], [8.499, 9.929, 9.383], [2.483, 3.345, 9.587], [6.314, 5.093, 3.459], [2.612, 7.72, 0.628], [2.06, 7.45, 3.037], [2.319, 9.086, 9.362], [5.95, 2.638, 1.316], [9.938, 3.451, 8.37], [4.817, 9.142, 3.301], [11.168, 7.961, 9.753], [3.993, 2.69, 3.087], [9.637, 8.654, 0.915], [6.772, 10.831, 7.534], [11.031, 10.786, 9.256], [10.107, 1.913, 2.35], [8.499, 5.082, 5.218], [9.89, 4.839, 3.034], [4.494, 9.205, 0.525], [4.004, 1.65, 7.993], [9.12, 1.038, 10.274], [9.293, 7.347, 5.703], [4.798, 6.556, 10.007], [5.012, 9.2, 9.285], [2.422, 0.52, 10.347], [7.807, 2.834, 3.546], [10.297, 7.693, 3.225], [1.524, 1.396, 2.629], [7.255, 7.913, 10.219], [7.074, 10.256, 0.57], [6.978, 8.012, 7.453], [10.788, 10.36, 2.732], [4.221, 6.623, 2.171], [3.983, 4.847, 7.934], [2.687, 3.459, 5.813], [5.073, 0.33, 2.028], [1.049, 2.04, 7.521], [9.331, 0.602, 4.835], [2.434, 10.306, 1.791], [5.2, 3.295, 5.291], [0.26, 0.558, 0.529], [7.42, 2.317, 6.137], [3.316, 4.804, 0.51], [5.064, 3.473, 10.213], [0.052, 3.027, 10.686], [3.411, 1.87, 0.779], [0.409, 9.078, 7.18], [2.014, 4.492, 3.06], [0.568, 6.127, 5.034], [6.551, 5.355, 0.713], [9.203, 0.543, 7.612], [8.482, 5.71, 7.882], [8.607, 3.243, 0.818]], "Si": [[4.642, 1.872, 1.886], [8.976, 4.63, 8.967], [9.877, 9.079, 2.494], [9.503, 11.17, 9.093], [1.385, 9.789, 6.141]], "Ta": [[10.959, 0.71, 3.91], [3.778, 1.674, 9.952], [6.779, 9.348, 8.694], [10.102, 6.192, 4.36], [2.232, 2.687, 3.894], [0.568, 3.291, 8.836], [0.362, 6.26, 10.146], [2.661, 1.392, 6.719], [10.211, 1.799, 0.36], [3.783, 4.969, 9.853], [6.822, 3.707, 0.037], [6.658, 9.157, 3.828], [2.401, 5.817, 1.777], [6.934, 3.9, 4.776], [7.918, 0.582, 6.206], [3.32, 8.759, 2.167], [4.193, 4.706, 6.103], [7.756, 8.56, 0.591], [7.695, 6.585, 6.405], [3.621, 8.136, 10.222]]}}, "run_times": ["melt and quench on the learned potential PET-MAD-S 1.6 (with VASP's single points, to correct its pressure), 6 runs (100 to 101 atoms): 4,908 to 7,292 s each on 4 vCPUs (AMD EPYC).", "r²SCAN+rVV10 relaxation in VASP, 6 runs (100 to 101 atoms): 441 to 2,310 s each on 16 vCPUs (AMD EPYC, Intel Xeon).", "r²SCAN response to a field in VASP, 4 runs (100 atoms): 1,139 to 2,702 s each on 16 vCPUs (AMD EPYC, Intel Xeon).", "r²SCAN+rVV10 force constants in VASP, 4 runs (100 atoms): 452 to 895 s each on 16 vCPUs (AMD EPYC).", "r²SCAN+rVV10 elastic constants in VASP, 6 runs (100 to 101 atoms): 1,150 to 1,983 s each on 16 vCPUs (AMD EPYC).", "HSE06 levels in VASP, 4 runs (100 atoms): 178 to 291 s each on 16 vCPUs (AMD EPYC, Intel Xeon).", "r²SCAN optical spectrum in VASP, 4 runs (100 atoms): 595 to 1,136 s each on 16 vCPUs (AMD EPYC, Intel Xeon)."]}